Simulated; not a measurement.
{"formula": "KNiPuF6", "space_group": "P312", "property": "relaxed structure and formation energy", "method": {"name": "r²SCAN+U (U = 2.4 eV on Ni)", "program": "dft", "known_error": "On oxides and halides with a U in our tests, it missed measured formation enthalpies by 0.03 eV per atom and volumes by 1% on average."}, "notes": ["A learned potential took the relaxation's first steps, and DFT finished it. No distortion of lower symmetry was looked for, except any that an order of spins or orbitals brings, so the crystal may be unstable against one.", "The hull is built from a list of measured and predicted phases of these elements, in the same method. Most of those were relaxed by a learned potential and then loosely by DFT, which in a few left the potential's cell as it was.", "The energies of the metals with a U, and of O₂, F₂ and Cl₂, each have a shift that is fitted to measured formation enthalpies.", "In our tests on fluorides of Cr and Co, the method favoured the metal's higher valence by about 0.2 eV per metal atom, which bears on the energy above the hull.", "The density takes Pu's mass number as 244.", "The formation energy is relative to bcc K, Ni's fitted energy, distorted δ-Pu (not its usual form, antiferromagnetic in r²SCAN, unlike the real metal) and F₂'s fitted energy.", "Our list of phases has no other structure of this formula, so none was compared.", "A partly filled 5f shell has several states in r²SCAN, and a calculation can end in one that is up to 0.1 eV per atom above the lowest, with another gap and another ranking of the magnetic orders.", "The moments on plutonium are the spins alone, without the orbital moment, which opposes the spin and is usually as large or larger. The real moments on plutonium, and their order, may be quite different, or they may vanish. With five 5f electrons plutonium's real moment is about 1 μB at most, and with six it is zero, so a larger spin here doesn't mean a larger real moment.", "Plutonium has no stable isotope, so this crystal is radioactive.", "Whether the band gap is direct is left open, since the calculated cell, of 18 atoms, is nearly 2 copies of a smaller one, whose bands it folds together. r²SCAN puts the filled 5f levels of plutonium too high and the empty ones too low, so the real gap may be much wider than r²SCAN's, as it was by 1.5 to 2 eV in our tests of three dioxides.", "r²SCAN+U can choose the wrong magnetic order, or give one to a crystal that really has none."], "structure": {"cell": {"a": 5.781, "c": 5.512}, "sites": [["K", "1a", 0, 0, 0], ["Ni", "1d", "1/3", "2/3", 0.5], ["Pu", "1f", "2/3", "1/3", 0.5], ["F", "6l", 0.035, 0.3834, 0.7034]], "relaxed_in": "r²SCAN+U (U = 2.4 eV on Ni)", "before_relaxation": {"source": "a calculated one from the Alexandria database", "space_group": "P312", "cell": {"a": 5.847, "c": 5.515}, "sites": [["K", "1a", 0, 0, 0], ["Ni", "1d", "1/3", "2/3", 0.5], ["Pu", "1f", "2/3", "1/3", 0.5], ["F", "6l", 0.0315, 0.3843, 0.7041]]}}, "values": {"formation_energy_eV_per_atom": -3.202, "energy_above_hull_meV_per_atom": 155, "band_gap_eV": 1.26, "density_g_per_cm3": 4.75, "volume_Å3_per_atom": 17.72, "magnetic_order": "ferrimagnetic", "kind_of_order_is_decided_in_this_method": null, "net_moment_μB_per_formula_unit": 3.0, "dimensions_of_bonding": 3, "is_polar": false, "nearest_neighbours_Å": {"Ni–F": 2.02, "Pu–F": 2.29, "K–F": 2.68}, "neighbours": {"K": "6 F at 2.68 Å [KF₆ octahedron, angles 87 to 99°]", "Ni": "6 F at 2.02 Å [NiF₆ octahedron, angles 85 to 92°]", "Pu": "6 F at 2.29 Å [PuF₆ octahedron, angles 73 to 98°]", "F": "1 Ni at 2.02 Å, 1 Pu at 2.29 Å and 1 K at 2.68 Å"}, "shortest_distances_of_other_pairs_Å": {"Ni–Pu": 3.34}, "lowest_mixture_of_other_formulas": [{"formula": "KNiF3", "space_group": "Pm-3m", "share_of_atoms": 0.556, "formation_energy_eV_per_atom": -2.675, "structure_is_from": "the Materials Project"}, {"formula": "PuF3", "space_group": "P6_3cm", "share_of_atoms": 0.444, "formation_energy_eV_per_atom": -4.209, "structure_is_by_analogy": true}], "energy_above_that_mixture_meV_per_atom": 155}, "notes_on_the_results": {"notes": ["Through its 6 F, Ni shares edges with 3 Pu. Through its 6 F, Pu shares edges with 3 Ni. That count leaves out K.", "A distortion to a lower symmetry strains the crystal by up to 0.3% and shifts atoms by up to 0.02 Å, which is averaged out in the structure that is given. Before that averaging, Pu has 6 F (4 at 2.28 and 2 at 2.31 Å).", "Occupations of the d shells' natural orbitals, out of 1 for each spin, with U = 2.4 eV on Ni: Ni, majority 1.00 × 5 and minority 1.00 × 3, 0.10 × 2.", "A further run with spin–orbit coupling isn't counted, since we couldn't show that it has the same state of the electrons.", "The bands are those of the cell of 18 atoms that gives the energy. It is made of copies or near copies of a smaller one, of 9 atoms, but a fresh run in that ended 2.8 meV per atom higher, with a gap of 1.30 eV on its own k-mesh. Such a difference can come from another state of the electrons, from a slight distortion that is lost, or from the k-mesh.", "A further start on the same structure and k-points, with the DFT code's light search for a lower state, ended at the same energy. That search tries few states, and is no full test of this one's stability, so there may be a lower one, with other bands."]}, "run_times": {"relaxation_and_ground_state": ["The learned potential PET-OMat, first guess at the structure, which DFT may not use (9 atoms): 15 s on 4 vCPUs (AMD EPYC).", "r²SCAN+U single point, 12 runs (spin-polarised): from 49 s (9 atoms, 150 k-points, light settings) to 5.0 min (18 atoms, 75 k-points, light settings) on 4 vCPUs (Intel Xeon), summing to 24 min.", "r²SCAN+U single point, 15 runs (spin-polarised): from 17 s (18 atoms, 96 k-points, light settings) to 7.1 min (36 atoms, 48 k-points, light settings) on 16 vCPUs, summing to 24 min.", "r²SCAN+U search for the lowest filling of the orbitals (9 atoms, 3×3×3 k-mesh, spin-polarised, light settings): 5.7 min on 4 vCPUs (Intel Xeon).", "r²SCAN+U relaxation, 3 runs (spin-polarised): from 1.9 min (18 atoms, 36 k-points, 6 steps) to 2.9 min (9 atoms, 60 k-points, 12 steps) on 16 vCPUs (Intel Xeon), summing to 6.8 min.", "r²SCAN+U single point with band energies, 4 runs (18 atoms, 120 k-points, spin-polarised): from 2.8 min (bands at 33 k-points) to 6.8 min (bands at 96 k-points) on 16 vCPUs (Intel Xeon), summing to 18 min.", "r²SCAN+U single point with band energies (9 atoms, 36 k-points, bands at 19 k-points, spin-polarised): 2.5 min on 4 vCPUs (Intel Xeon).", "r²SCAN+U+SOC single point with band energies, 2 runs (9 atoms, 36 k-points): 97 s (bands at 19 k-points) and 4.5 min (with a search for the band edges over many further k-points) on 16 vCPUs (Intel Xeon).", "r²SCAN+U single point with a light search for a lower state (18 atoms, 120 k-points, spin-polarised): 11 min on 16 vCPUs (Intel Xeon).", "Together these used 20 vCPU-hours."]}}